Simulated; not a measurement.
{"formula": "BaEr2Se4", "space_group": "Pnma", "property": "lattice thermal conductivity", "of": {"temperature_K": 600}, "method": {"name": "the phonons' Boltzmann equation with three-phonon, four-phonon and isotope scattering, and wave-like tunnelling between branches, on forces from r²SCAN+rVV10", "program": "Our DFT code, phono3py 4.13 and FourPhonon 1.3, with our own scripts for the force constants", "known_error": "In our test of r²SCAN near 300 K on 44 crystals that are bonded in three dimensions, it lay typically 13% above single crystals' measured values and 50% above polycrystals', and one in ten was off by a factor of 2."}, "notes": ["The conductivity is a mean over directions, for the perfect lattice as it is at 0 K, whether or not that survives to this temperature.", "The force constants were fitted to the forces in 50 randomly displaced supercells, with Born charges found by perturbation theory in our DFT code with r²SCAN.", "The strongest bonds set the cubic forces' share, which says little of a loosely held atom.", "The carriers' medians are weighted by the heat that each mode carries, and that of the free path needn't be the product of the other two. These medians follow whichever modes still carry the heat, so more scattering can raise them.", "Branches are counted from the lowest at each wavevector.", "The phonons' mesh has 195 wavevectors, and a listed mode's share of the heat is that of all its equivalent wavevectors together. The modes nearest Γ also stand for the longer waves that the mesh misses, so their shares, and those of the lowest frequencies, depend on the mesh.", "Tunnelling between branches is in the conductivity, and is left out of the shares of the heat and of the medians.", "The 4f levels of Er, which scatter phonons and hold heat in a real crystal, are left out.", "An element's sites are numbered in the order in which the structure lists them.", "Wavevectors q are in the reciprocal axes of the conventional cell.", "Our tests of these vibrations against measurement had no crystal with a partly filled 4f shell in the core.", "The remaining notes are on the crystal's structure and ground state.", "Er is calculated as trivalent, with its 4f electrons held in the core, so their moment and levels are left out. Its PAW file is pslibrary's, regenerated with an added f projector that was set by agreement with VASP.", "The gap in r²SCAN+rVV10 is typically 20 to 30% too narrow, by our tests."], "structure": {"cell": {"a": 12.664, "b": 4.136, "c": 14.964}, "sites": [["Ba", "4c", 0.2403, 0.25, 0.1653], ["Er", "4c", 0.0633, 0.25, 0.3914], ["Er", "4c", 0.0796, 0.25, 0.9006], ["Se", "4c", 0.0855, 0.25, 0.5766], ["Se", "4c", 0.294, 0.25, 0.8398], ["Se", "4c", 0.3749, 0.25, 0.5252], ["Se", "4c", 0.4754, 0.25, 0.2832]], "relaxed_in": "r²SCAN+rVV10", "starting_structure": "a measured one from the Crystallography Open Database"}, "values": {"conductivity_W_per_m_K": 1.3, "conductivity_by_axis_W_per_m_K": {"a": 0.97, "b": 1.9, "c": 1.1}, "isotopically_pure_conductivity_W_per_m_K": 1.3, "conductivity_in_100_nm_grains_W_per_m_K": 1.1, "conductivity_by_axis_within_one_100_nm_grain_W_per_m_K": {"a": 0.78, "b": 1.6, "c": 0.86}, "frequency_below_which_heat_is_carried_in_100_nm_grains_cm-1": {"50%": 45, "90%": 98}, "percent_of_heat_by_the_lowest_three_branches_in_100_nm_grains": 42, "lattice_thermal_diffusivity_mm2_per_s": 0.9, "isochoric_heat_capacity_MJ_per_m3_K": 1.47, "heat_carriers": {"median_free_path_nm": 15, "median_speed_km_per_s": 1.9, "median_lifetime_ps": 6.9, "percent_of_heat_capacity_that_carries_half_the_heat": 1.1}, "frequency_below_which_heat_is_carried_cm-1": {"50%": 39, "90%": 90}, "percent_of_heat_by_frequency_cm-1": {"0 to 20": 16, "20 to 40": 35, "40 to 60": 23, "60 to 80": 11, "80 to 100": 6, "100 to 120": 3, "over 120": 5}, "percent_of_heat_by_branch": {"1": 18, "2": 17, "3": 14, "4": 5, "5": 7, "6": 4, "7 to 84": 34}, "modes_that_carry_the_most_heat": [{"branch": 3, "at": "q = (0, 1/13, 0)", "equivalent_wavevectors": 2, "frequency_cm-1": 25, "speed_km_per_s": 3.9, "lifetime_ps": 37, "percent_of_heat": 4.9}, {"branch": 3, "at": "q = (1/5, 1/13, 0)", "equivalent_wavevectors": 4, "frequency_cm-1": 31, "speed_km_per_s": 3.7, "lifetime_ps": 13, "percent_of_heat": 2.5}, {"branch": 2, "at": "q = (0, 1/13, 1/3)", "equivalent_wavevectors": 4, "frequency_cm-1": 20, "speed_km_per_s": 2.0, "lifetime_ps": 37, "percent_of_heat": 2.5}, {"branch": 3, "at": "q = (1/5, 0, 0)", "equivalent_wavevectors": 2, "frequency_cm-1": 20, "speed_km_per_s": 3.7, "lifetime_ps": 25, "percent_of_heat": 2.4}, {"branch": 5, "at": "q = (1/5, 0, 1/3)", "equivalent_wavevectors": 4, "frequency_cm-1": 35, "speed_km_per_s": 3.3, "lifetime_ps": 12, "percent_of_heat": 2.2}, {"branch": 1, "at": "q = (1/5, 1/13, 1/3)", "equivalent_wavevectors": 8, "frequency_cm-1": 23, "speed_km_per_s": 1.9, "lifetime_ps": 20, "percent_of_heat": 2.2}, {"branch": 5, "at": "q = (0, 1/13, 1/3)", "equivalent_wavevectors": 4, "frequency_cm-1": 39, "speed_km_per_s": 3.8, "lifetime_ps": 8.5, "percent_of_heat": 2.0}, {"branch": 2, "at": "q = (1/5, 1/13, 0)", "equivalent_wavevectors": 4, "frequency_cm-1": 18, "speed_km_per_s": 2.1, "lifetime_ps": 26, "percent_of_heat": 1.8}], "heat_capacity_weighted_anharmonic_linewidth_percent_of_frequency": 2.6, "cubic_forces_at_classical_thermal_displacements_percent_of_harmonic": 26, "four_phonon_percent_of_heat_carrying_phonons_scattering": 9, "tunnelling_percent_of_conductivity": 15}, "ground_state": {"method": "r²SCAN+rVV10", "program": "our DFT code", "energy_above_hull_meV_per_atom": 0, "magnetic_order_without_4f_moments": "none"}, "notes_on_the_results": {"notes": ["The conductivity would be 10% higher without four-phonon scattering, and unchanged in the relaxation-time approximation.", "Our own correction for the longest sound waves, which phono3py's mesh samples poorly, gives 12% of the conductivity.", "The grains' walls are taken to scatter every phonon. The conductivity in grains includes 0.20 W/(m K) of tunnelling, which was calculated again with the walls' scattering added to the modes' widths. The values by axis within one grain include tunnelling.", "Tunnelling isn't calculated again for the mean values without four-phonon scattering and with one isotope of each element, but is held at 0.20 W/(m K).", "By the fitted force constants, the lowest optical mode at Γ is 37 cm⁻¹, moving the atoms mostly along a, with 48% of its kinetic energy on Er (31% on Er1 and 17% on Er2), 36% on Se (13% on Se4) and 16% on Ba; and the lowest mode of the waves that double the cell, at q = (0, 0, 1/2), is 21 cm⁻¹, moving the atoms mostly along a, with 44% of its kinetic energy on Er (23% on Er1 and 20% on Er2), 39% on Se (10% on Se1 and 10% on Se4) and 17% on Ba. Under 40 cm⁻¹ the fit can be off by tens of cm⁻¹, and can hide a weak instability. A mode can be low because its atoms are heavy, so these shares needn't show which atom is held most loosely.", "A separate calculation of its harmonic spectrum, by frozen waves, found no imaginary mode at its own wavevectors."]}, "run_times": {"this_property": ["Drawing of randomly displaced supercells: 2 s on 4 vCPUs (AMD EPYC).", "Our DFT code, r²SCAN+rVV10 single point, 54 runs: from 17 s (84 atoms, 4 k-points) to 7.5 min (140 atoms, 2×2×2 k-mesh) on 16 vCPUs, summing to 86 min.", "Our DFT code, r²SCAN DFPT permittivity and Born charges with their ground state (28 atoms, 24 k-points, 128-point k-mesh for the field's response in a reduced basis): 32 min on 16 vCPUs (Intel Xeon).", "phono3py and FourPhonon, phonon Boltzmann transport with three-phonon scattering and randomly sampled four-phonon processes, after a fit of force constants to given forces (28 atoms, 195 three-phonon q-points): 7.7 min on 16 vCPUs (AMD EPYC).", "Together these used 34 vCPU-hours."]}}